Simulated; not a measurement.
{"formula": "Cs2LiTlF6", "space_group": "Fm-3m", "property": "relaxed structure and formation energy", "method": {"name": "r²SCAN", "program": "our DFT code", "known_error": "On oxides and halides in our tests, it missed measured formation enthalpies by 0.07 eV per atom and volumes by 1% on average. Its competing phases and elements may have used any of our builds. Put on one zero, their energies agreed within 0.13 meV per atom in nine of ten, but about one magnetic run in fifty ended in another state."}, "notes": ["A learned potential took the relaxation's first steps, and DFT finished it. No distortion of lower symmetry was looked for, except any that an order of spins or orbitals brings, so the crystal may be unstable against one.", "The values with spin–orbit coupling rest on a further run, with no atom moved. All the others leave it out. In our tests on six compounds, our DFT code and VASP differed by 0.01 eV per atom on average in the coupling's effect on the formation energy.", "The hull is built from a list of measured and predicted phases of these elements, in the same method. Most of those were relaxed by a learned potential and then loosely by DFT, which in a few left the potential's cell as it was.", "Without spin–orbit coupling, which lowers free atoms of Tl, Pb, Bi and Po, the cohesive energy is too high.", "The formation energy is relative to bcc Cs, bcc Li, hcp Tl and F₂ molecules.", "Our list of phases has no other structure of this formula, so none was compared.", "The relaxed crystal is itself among the listed phases, one from the Materials Project.", "The gap of a halide in r²SCAN is typically 25 to 35% too narrow, by our tests."], "structure": {"cell": {"a": 8.766}, "sites": [["Cs", "8c", 0.25, 0.25, 0.25], ["Li", "4a", 0, 0, 0], ["Tl", "4b", 0.5, 0.5, 0.5], ["F", "24e", 0.25, 0, 0]], "relaxed_in": "r²SCAN", "before_relaxation": {"source": "a calculated one from the Materials Project", "space_group": "Fm-3m", "cell": {"a": 8.932}, "sites": [["Cs", "8c", 0.25, 0.25, 0.25], ["Li", "4a", 0, 0, 0], ["Tl", "4b", 0.5, 0.5, 0.5], ["F", "24e", 0.251, 0, 0]]}}, "values": {"formation_energy_eV_per_atom": -2.679, "energy_above_hull_meV_per_atom": 19, "cohesive_energy_eV_per_atom": 3.71, "band_gap_eV": 4.2, "gap_is_direct": true, "least_direct_gap_eV": 4.2, "density_g_per_cm3": 5.83, "volume_Å3_per_atom": 16.84, "magnetic_order": "none", "formation_energy_with_spin_orbit_eV_per_atom": -2.666, "band_gap_with_spin_orbit_eV": 4.18, "least_direct_gap_with_spin_orbit_eV": 4.18, "dimensions_of_bonding": 3, "is_polar": false, "nearest_neighbours_Å": {"Li–F": 2.19, "Tl–F": 2.19, "Cs–F": 3.1}, "neighbours": {"Cs": "12 F at 3.10 Å [CsF₁₂ cuboctahedron]", "Li": "6 F at 2.19 Å [LiF₆ octahedron]", "Tl": "6 F at 2.19 Å [TlF₆ octahedron]", "F": "1 Li at 2.19 Å, 1 Tl at 2.19 Å and 4 Cs at 3.10 Å"}, "shortest_distances_of_other_pairs_Å": {"Cs–Li": 3.8, "Cs–Tl": 3.8}, "lowest_mixture_of_other_formulas": [{"formula": "Cs2TlF5", "space_group": "C2/m", "share_of_atoms": 0.8, "formation_energy_eV_per_atom": -2.58, "structure_is_by_analogy": true}, {"formula": "LiF", "space_group": "Fm-3m", "share_of_atoms": 0.2, "formation_energy_eV_per_atom": -3.171, "structure_is_from": "the Materials Project"}], "energy_above_that_mixture_meV_per_atom": 19}, "notes_on_the_results": {"notes": ["Through its 6 F, Li shares corners with 6 Tl. Through its 6 F, Tl shares corners with 6 Li. That count leaves out Cs.", "No moments survive from a start with parallel spins.", "The band gap is direct, at Γ."]}, "run_times": {"relaxation_and_ground_state": ["Our DFT code, r²SCAN single point, 3 runs (10 atoms): from 4 s (4×4×4 k-mesh, spin-polarised) to 8 s (6×6×6 k-mesh) on 4 vCPUs, summing to 17 s.", "Our DFT code, r²SCAN relaxation (10 atoms, 4×4×4 k-mesh, 5 steps): 16 s on 4 vCPUs (Intel Xeon Platinum 8175M).", "Our DFT code, r²SCAN single point with band energies, 2 runs (10 atoms, 4×4×4 k-mesh): 5 s (bands at 32 k-points) and 7 s (bands at 2 k-points) on 4 vCPUs (Intel Xeon).", "Our DFT code, r²SCAN+SOC single point with band energies (10 atoms, 4×4×4 k-mesh, bands at 8 k-points): 18 s on 4 vCPUs (Intel Xeon Platinum 8175M).", "Together these used 4.2 vCPU-minutes."]}}